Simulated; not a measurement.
{"material": "amorphous SiO₂/largely crystalline HfO₂ with an oxide layer of 50% Ce and 50% Gd", "family": "dipole layers between amorphous silica and largely crystalline hafnia", "design": {"dopant": "Ce", "codopant": "Gd", "share": 50}, "added_cations_1e14_per_cm2": {"Ce": 3.63, "Gd": 3.63}, "method": "Learned potentials made this structure. NEP89 quenched the two films, and PET-MAD relaxed them, and then, with every mass set to 25 u, melted the middle of the stack at 5000 K, held it at 3200 K for 4.5 ps, cooled it to 1400 K in 9 ps and then to 100 K, and relaxed it. r²SCAN in VASP at 420 eV (PAW, Γ point, dipole correction) then relaxed it for up to 12 steps, towards 0.12 eV/Å. Atoms tagged 0 stayed where the potentials put them, and those tagged 2 moved as one body. A threshold shift is the vacuum step of a blank, which is the same stack with a layer of HfO₂, less this stack's. The learned potential is poor for open 4f shells, so it melted Y in place of Gd, and only the DFT relaxation tells the two apart. There Gd is trivalent, with its 4f electrons held in the core, so their levels are left out of the gap. Our DFT code has no PAW file of Eu, Gd or Yb with 4f in the core, so VASP calculated these cells. The undoped ones are our DFT code's.", "check_against_measurements": "This method missed its check: for six elements, differences between mean shifts were 0.32 V off, where 0.25 was allowed and predicting no change gives 0.44. That supports a large change's direction, and not its size. The other quantities are unchecked. No measured shift was compared for Ce. Measured with Gd alone, in other stacks: about −0.35 V from a cap of unknown dose, though +0.11 V without the gate's silicon overlayer (Caraveo-Frescas et al., Applied Physics Letters, 2012).", "limits": "There is no silicon channel, gate metal or fixed charge, and the layer was put at the interface by hand. The potentials have no explicit long-range electrostatics. PET-MAD's energies favour large dipoles more than r²SCAN's do, so it probably exaggerates differences between layers. The slab's free faces can set its gap. The melt's height is fixed by an assumed volume for each oxide, which the added thickness mostly repeats.", "note": "This is one small glass. Its step scatters from glass to glass by 0.6 to 1.2 V, depending on the layer, so only the mean of many is a prediction. A state's shares are of its weight inside VASP's PAW spheres, and another division would give other shares.", "zero_of_the_shifts": "The blank only adds HfO₂ to HfO₂, which should shift nothing, yet its vacuum step lies 0.26 ± 0.05 V from that of the stack with no layer, for an unknown cause. So the zero of these shifts is unsure by about that much, and those from the blank were mostly more negative than the measured ones.", "threshold_shift_of_all_cells_V": {"mean": -0.372, "standard_error": 0.061, "cells": 125, "mean_from_the_stack_with_no_layer": -0.116}, "r2SCAN": {"vacuum_step_hafnia_less_silica_eV": -2.149, "slab_gap_eV": 0.797, "highest_filled_state_shares": {"O": 0.93, "Si": 0.02, "Hf": 0.0, "Gd": 0.05, "Ce": 0.0}, "lowest_empty_state_shares": {"O": 0.02, "Si": 0.0, "Hf": 0.0, "Gd": 0.0, "Ce": 0.98}, "threshold_shift_V": 0.648, "largest_force_left_eV_per_angstrom": 0.108, "dopants": {"Ce": {"effective_coordination_number": 5.12, "oxygen_bond_angstrom": 2.249, "share_of_its_oxygens_on_Si": 0.43, "share_of_its_oxygens_on_Hf": 0.74}, "Gd": {"effective_coordination_number": 4.82, "oxygen_bond_angstrom": 2.271, "share_of_its_oxygens_on_Si": 0.79, "share_of_its_oxygens_on_Hf": 0.47}}, "Si_O_Si_bridges": 37, "oxygens_on_one_Si": 22, "O_O_bonds": 0}, "structure_from_the_learned_potentials": {"cell_angstrom": [10.5, 10.5, 29.0], "elements": "O Si O O O O Si O O O Si O O O Si O O Si O Si O Si O O O Si O Si Si O Si Si O O O O Si O O O O O Si O O O O O Si Si Si Si O O O O O O O O Si O O Si Si Si O O Si O Si O O Hf O Hf Hf Hf Hf O Hf O Hf Hf O O Hf O Hf O Hf O Hf O O Hf O O O Hf O Hf O O O O O O O O O O Hf O O O O O O O O O O O Hf Hf Hf O Hf O O Hf O O O O Hf O Hf O Hf O O O O O O O O Gd Gd Ce O Ce Gd O O O Ce O O O O Ce Gd O", "tags": "0101000010011010010001010111010000100011110111101101010110111110100100111122112212211212121122221111122122211221212221111222122111121211122221211111111111111111111111", "positions_angstrom": [[2.121, 7.28, 5.021], [6.348, 9.184, 9.646], [10.264, 1.556, 7.756], [9.706, 6.032, 13.873], [2.691, 8.242, 7.51], [8.355, 8.876, 6.575], [4.831, 10.38, 5.905], [0.05, 10.174, 5.795], [7.845, 2.576, 10.654], [6.27, 8.581, 8.143], [0.687, 0.964, 6.532], [7.11, 6.314, 12.73], [1.364, 2.637, 9.8], [10.127, 7.461, 5.392], [9.957, 4.046, 16.75], [0.096, 8.623, 7.808], [5.405, 4.219, 6.171], [5.831, 5.197, 9.887], [1.073, 3.748, 7.361], [0.381, 2.865, 8.515], [3.674, 9.359, 5.326], [10.463, 5.137, 12.7], [3.021, 3.514, 5.498], [8.892, 0.413, 11.58], [0.8, 4.905, 5.037], [6.266, 7.37, 11.797], [5.344, 6.375, 10.87], [3.732, 1.086, 15.164], [0.868, 6.426, 5.605], [3.307, 10.219, 14.331], [1.425, 3.586, 5.785], [3.498, 0.993, 8.127], [4.831, 1.484, 5.43], [4.603, 10.494, 7.497], [7.169, 0.123, 9.636], [6.742, 6.724, 6.414], [9.913, 8.779, 6.346], [4.023, 2.496, 7.729], [4.888, 9.383, 10.195], [0.586, 3.909, 13.573], [10.148, 0.18, 13.737], [9.651, 3.735, 9.122], [6.857, 8.356, 6.657], [2.531, 8.315, 11.905], [7.895, 1.34, 16.329], [9.355, 4.506, 11.67], [7.459, 5.015, 9.848], [1.055, 6.288, 7.223], [4.59, 5.885, 15.304], [8.602, 3.971, 10.32], [1.317, 7.613, 8.113], [10.297, 10.313, 12.155], [0.813, 2.128, 5.382], [10.486, 2.566, 16.427], [2.126, 0.716, 7.275], [5.225, 3.834, 10.576], [6.224, 1.092, 11.952], [6.137, 9.443, 5.661], [0.915, 6.184, 11.94], [1.076, 0.606, 11.46], [2.164, 1.59, 10.754], [1.3, 7.423, 9.708], [5.483, 8.33, 12.787], [5.452, 5.758, 6.784], [7.529, 1.001, 10.937], [3.242, 7.932, 5.993], [4.287, 6.706, 6.177], [3.131, 0.798, 9.684], [4.372, 2.923, 6.186], [5.309, 5.519, 8.391], [1.209, 7.688, 11.331], [10.477, 8.727, 11.791], [4.338, 2.009, 20.086], [7.79, 5.449, 14.292], [2.542, 3.39, 21.958], [4.292, 4.804, 22.444], [4.335, 0.507, 18.608], [9.563, 8.559, 19.762], [4.292, 10.052, 22.457], [6.047, 5.916, 22.164], [4.194, 5.722, 18.569], [9.541, 3.387, 21.962], [0.792, 4.802, 22.444], [2.479, 2.999, 19.859], [9.366, 9.951, 18.19], [2.542, 0.664, 22.161], [3.033, 8.903, 15.94], [4.291, 8.678, 23.929], [7.613, 0.502, 18.199], [7.788, 3.429, 23.917], [0.866, 5.847, 18.722], [5.886, 1.834, 18.075], [9.543, 2.136, 23.546], [2.541, 8.638, 21.974], [4.289, 3.432, 23.915], [0.793, 10.05, 22.457], [7.846, 7.321, 19.689], [6.013, 4.414, 18.146], [0.577, 2.067, 19.636], [9.475, 3.25, 19.981], [9.66, 4.43, 18.325], [7.794, 4.802, 22.447], [0.792, 6.236, 23.975], [7.749, 4.443, 20.326], [4.293, 0.993, 23.974], [6.039, 3.392, 21.96], [6.04, 8.64, 21.974], [2.663, 1.657, 18.289], [9.904, 7.22, 17.998], [0.793, 0.992, 23.976], [0.795, 3.431, 23.915], [4.277, 7.236, 20.089], [2.543, 7.383, 23.553], [0.762, 7.266, 20.151], [7.798, 6.236, 23.978], [9.542, 0.659, 22.166], [6.044, 0.665, 22.164], [0.711, 4.548, 20.374], [7.965, 2.002, 19.5], [6.152, 5.405, 15.54], [2.527, 2.102, 15.402], [9.544, 5.914, 22.16], [9.54, 8.636, 21.972], [4.292, 6.238, 23.973], [6.048, 3.198, 19.783], [7.791, 10.05, 22.459], [6.043, 2.14, 23.544], [2.433, 4.434, 18.534], [2.554, 8.37, 19.85], [2.868, 9.484, 18.144], [8.482, 4.24, 16.114], [2.543, 2.141, 23.543], [4.287, 9.784, 20.305], [2.541, 5.917, 22.159], [8.27, 6.966, 15.823], [3.816, 5.155, 16.557], [6.041, 8.364, 19.841], [7.793, 0.991, 23.979], [9.544, 7.383, 23.553], [0.793, 8.678, 23.929], [6.044, 7.385, 23.555], [4.191, 0.246, 16.497], [7.788, 8.676, 23.931], [0.843, 9.779, 20.131], [0.554, 5.212, 16.445], [6.055, 9.738, 18.331], [4.395, 4.53, 20.252], [4.011, 5.0, 14.048], [7.168, 8.187, 10.685], [4.072, 9.709, 12.085], [2.195, 4.174, 15.119], [10.324, 7.66, 15.612], [7.799, 9.782, 20.3], [7.655, 6.115, 17.835], [9.262, 1.947, 14.601], [4.378, 7.482, 15.513], [1.742, 7.438, 15.194], [2.506, 6.955, 18.271], [5.225, 2.972, 12.463], [5.003, 1.987, 14.637], [7.415, 3.408, 13.964], [3.228, 2.046, 11.908], [5.789, 7.045, 18.142], [0.901, 0.502, 17.913], [6.368, 3.025, 16.144], [1.056, 9.636, 16.295]]}, "structure_after_r2SCAN": {"cell_angstrom": [10.5, 10.5, 29.0], "elements": "O Si O O O O Si O O O Si O O O Si O O Si O Si O Si O O O Si O Si Si O Si Si O O O O Si O O O O O Si O O O O O Si Si Si Si O O O O O O O O Si O O Si Si Si O O Si O Si O O Hf O Hf Hf Hf Hf O Hf O Hf Hf O O Hf O Hf O Hf O Hf O O Hf O O O Hf O Hf O O O O O O O O O O Hf O O O O O O O O O O O Hf Hf Hf O Hf O O Hf O O O O Hf O Hf O Hf O O O O O O O O Gd Gd Ce O Ce Gd O O O Ce O O O O Ce Gd O", "tags": "0101000010011010010001010111010000100011110111101101010110111110100100111122112212211212121122221111122122211221212221111222122111121211122221211111111111111111111111", "positions_angstrom": [[2.121, 7.28, 5.021], [6.443, 9.139, 9.634], [10.264, 1.556, 7.756], [9.794, 5.787, 13.752], [2.691, 8.242, 7.51], [8.355, 8.876, 6.575], [4.831, 10.38, 5.905], [0.05, 10.174, 5.795], [7.875, 2.483, 10.542], [6.27, 8.581, 8.143], [0.687, 0.964, 6.532], [7.111, 6.277, 12.698], [1.3, 2.588, 9.838], [10.127, 7.461, 5.392], [10.005, 3.616, 16.426], [0.096, 8.623, 7.808], [5.405, 4.219, 6.171], [5.786, 5.151, 9.869], [1.073, 3.748, 7.361], [0.381, 2.865, 8.515], [3.674, 9.359, 5.326], [10.525, 4.943, 12.54], [3.021, 3.514, 5.498], [8.932, 0.472, 11.798], [0.8, 4.905, 5.037], [6.249, 7.322, 11.774], [5.313, 6.312, 10.881], [3.683, 0.767, 14.999], [0.868, 6.426, 5.605], [3.233, 9.927, 14.161], [1.425, 3.586, 5.785], [3.498, 0.993, 8.127], [4.831, 1.484, 5.43], [4.603, 10.494, 7.497], [7.4, -0.012, 9.653], [6.742, 6.724, 6.414], [9.913, 8.779, 6.346], [4.023, 2.496, 7.729], [4.984, 9.44, 10.13], [0.705, 3.673, 13.267], [10.257, -0.267, 13.734], [9.658, 3.767, 9.094], [6.857, 8.356, 6.657], [2.473, 8.182, 11.941], [7.831, 0.938, 15.984], [9.256, 4.405, 11.658], [7.414, 4.961, 9.856], [1.055, 6.288, 7.223], [4.714, 5.579, 15.047], [8.566, 3.914, 10.254], [1.317, 7.613, 8.113], [10.34, 10.114, 12.114], [0.813, 2.128, 5.382], [10.398, 2.084, 16.165], [2.126, 0.716, 7.275], [5.16, 3.766, 10.464], [6.264, 0.993, 11.88], [6.137, 9.443, 5.661], [0.923, 6.015, 11.772], [1.076, 0.46, 11.423], [2.121, 1.534, 10.759], [1.365, 7.357, 9.673], [5.463, 8.322, 12.716], [5.452, 5.758, 6.784], [7.597, 0.938, 10.932], [3.242, 7.932, 5.993], [4.287, 6.706, 6.177], [3.121, 0.788, 9.69], [4.372, 2.923, 6.186], [5.309, 5.519, 8.391], [1.205, 7.551, 11.265], [10.416, 8.57, 11.606], [4.415, 1.586, 19.797], [7.863, 5.181, 14.044], [2.609, 2.945, 21.595], [4.359, 4.359, 22.081], [4.406, 0.091, 18.325], [9.64, 8.159, 19.409], [4.358, 9.606, 22.094], [6.113, 5.471, 21.801], [4.263, 5.313, 18.269], [9.608, 2.941, 21.599], [0.858, 4.357, 22.081], [2.566, 2.591, 19.524], [9.411, 9.56, 17.822], [2.608, 0.219, 21.798], [3.081, 8.537, 15.687], [4.358, 8.232, 23.566], [7.654, 0.095, 17.854], [7.855, 2.984, 23.554], [0.943, 5.425, 18.376], [5.942, 1.426, 17.809], [9.61, 1.69, 23.183], [2.608, 8.193, 21.611], [4.355, 2.987, 23.552], [0.86, 9.605, 22.094], [7.921, 6.936, 19.34], [6.074, 4.016, 17.852], [0.629, 1.68, 19.268], [9.53, 2.859, 19.626], [9.674, 4.05, 17.984], [7.861, 4.357, 22.084], [0.858, 5.791, 23.612], [7.814, 4.021, 19.989], [4.359, 0.548, 23.611], [6.106, 2.947, 21.597], [6.106, 8.194, 21.611], [2.746, 1.228, 18.038], [9.996, 6.829, 17.67], [0.859, 0.547, 23.613], [0.862, 2.986, 23.552], [4.329, 6.807, 19.764], [2.609, 6.938, 23.19], [0.826, 6.845, 19.803], [7.864, 5.791, 23.615], [9.608, 0.214, 21.803], [6.111, 0.219, 21.801], [0.769, 4.13, 20.011], [8.064, 1.597, 19.123], [6.269, 5.125, 15.335], [2.443, 1.716, 15.336], [9.61, 5.469, 21.797], [9.607, 8.19, 21.61], [4.359, 5.792, 23.61], [6.112, 2.773, 19.463], [7.857, 9.604, 22.096], [6.109, 1.695, 23.182], [2.526, 4.024, 18.207], [2.613, 7.937, 19.503], [2.955, 9.057, 17.816], [8.562, 3.862, 15.726], [2.61, 1.696, 23.18], [4.352, 9.337, 19.976], [2.608, 5.471, 21.796], [8.306, 6.647, 15.604], [3.938, 4.773, 16.247], [6.096, 7.946, 19.501], [7.859, 0.546, 23.616], [9.61, 6.937, 23.19], [0.859, 8.232, 23.566], [6.111, 6.94, 23.192], [4.278, -0.102, 16.246], [7.854, 8.231, 23.568], [0.895, 9.363, 19.766], [0.669, 4.72, 16.161], [6.118, 9.33, 18.017], [4.452, 4.092, 19.919], [4.197, 4.698, 13.752], [7.189, 8.089, 10.666], [3.991, 9.658, 11.947], [2.31, 3.792, 14.808], [10.369, 7.415, 15.373], [7.874, 9.368, 19.951], [7.727, 5.721, 17.52], [9.13, 1.509, 14.284], [4.448, 7.156, 15.248], [1.797, 7.054, 15.0], [2.575, 6.524, 17.954], [5.231, 2.882, 12.344], [4.867, 1.753, 14.431], [7.248, 3.202, 13.653], [3.154, 1.985, 11.938], [5.847, 6.638, 17.848], [0.94, 0.164, 17.594], [6.327, 2.706, 15.885], [1.112, 9.236, 16.042]]}, "run_times": ["melt and quench of 2 cells with the learned potential PET-MAD, 64 runs (166 atoms): 2,301 to 6,951 s each on 4 vCPUs (AMD EPYC, Intel Xeon).", "r²SCAN relaxation in VASP, 128 runs (166 atoms): 1,410 to 22,341 s each on 16 vCPUs (AMD EPYC, Intel Xeon).", "HSE06 single point in VASP, 4 runs (166 atoms): 1,555 to 2,785 s each on 16 vCPUs (AMD EPYC, Intel Xeon)."]}